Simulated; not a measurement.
{"formula": "Mg2IrAg2", "space_group": "I4/mmm", "property": "electron–phonon coupling and superconductivity", "method": {"name": "Harmonic phonons and their coupling to the electrons by linear response in r²SCAN, without spin–orbit coupling, and then the isotropic Eliashberg equations, with an assumed μ* of 0.13, the conventional value (arXiv:cond-mat/9604124), which we take at the phonons' root mean square energy", "program": "dft", "known_error": "In our tests on 39 superconductors it gave 0.3 to 5.5 times the measured transition temperature, and typically 1.3 times, on 20 its λ was typically 1.5 times the value inferred from experiment, and a few metals that hardly superconduct, or don't, got transitions of up to 12 K."}, "notes": ["The mesh of phonons stands for a supercell 14 Å wide. The electrons' smearing of 0.4 eV, with which the phonons were calculated, can hide a weak charge-density wave. For the sums over the Fermi surface, the phonons and their coupling were interpolated onto a much denser mesh.", "Spin–orbit coupling is left out, which may matter with Ir.", "A transition temperature of zero means that none was found down to 0.1 K."], "caution": "Some of these results are doubtful; see the notes after them.", "values": {"electron_phonon_coupling_lambda": 0.21, "lambda_by_the_element_that_moves": {"Mg": 0.04, "Ir": 0.06, "Ag": 0.11}, "three_lowest_branches_share_of_lambda_percent": 41, "most_strongly_coupled_share_of_the_zone_that_gives_half_of_lambda_percent": 41, "superconducting_temperature_K": 0.0, "superconducting_temperature_at_other_mu_star_K": {"0.10": 0, "0.16": 0}, "superconducting_temperature_anisotropic_K": 0.0, "sommerfeld_coefficient_with_phonon_enhancement_mJ_per_K2_per_mol_of_formula_units": 3.9, "states_of_both_spins_at_fermi_level_per_eV_per_atom": 0.28, "plasma_energy_eV": 6.2, "root_mean_square_fermi_speed_1e6_m_per_s": 0.93, "coupling_weighted_logarithmic_mean_phonon_energy_meV": 11, "coupling_weighted_root_mean_square_phonon_energy_meV": 18, "lambda_times_mean_square_phonon_energy_meV2": 64, "phonon_energy_below_which_half_of_lambda_lies_meV": 11, "highest_phonon_energy_meV": 41}, "structure": {"cell": {"a": 3.17, "c": 16.371}, "sites": [["Mg", "4e", 0, 0, 0.4112], ["Ir", "2a", 0, 0, 0], ["Ag", "4e", 0, 0, 0.1954]], "relaxed_in": "r²SCAN", "starting_structure": "a guess, made by putting other elements into another crystal's structure, and relaxing or resizing it with learned potentials"}, "ground_state": {"method": "r²SCAN", "program": "dft", "energy_above_hull_meV_per_atom": 4, "magnetic_order": "none"}, "notes_on_the_results": {"notes": ["With an eighth of the points on the mesh for the Fermi surface, λ comes out within 1%. The full mesh's density of states is within 3% of the converged one. The phonons' own mesh wasn't refined. The phonons were calculated directly at none of the wavevectors that would double the primitive cell, so an instability there could be missed."]}, "run_times": {"this_property": ["r²SCAN single point, 2 runs (5 atoms): 6 s (100 k-points) and 10 s (1,024 k-points) on 4 vCPUs (Intel Xeon).", "r²SCAN relaxation (5 atoms, 576 k-points, 3 steps): 9 s on 4 vCPUs (Intel Xeon).", "r²SCAN DFPT electron–phonon coupling with its ground state, Boltzmann resistivity and Eliashberg equations (5 atoms, 200 k-points, 25-point q-mesh, 5,400-point fine k- and q-mesh): 45 min on 16 vCPUs (Intel Xeon).", "Together these used 12 vCPU-hours."]}}